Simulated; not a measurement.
{"formula": "Y2AgAuSe4", "space_group": "P-6m2", "property": "Bader charges", "method": {"name": "r²SCAN+rVV10, with Bader's analysis of the density", "program": "our DFT code", "known_error": "In our tests on over 100 crystals, our DFT code's and VASP's mean charges of an element differed by 0.01 e in the median, and by about 0.3 e at most, in perchlorates, where our DFT code's match a calculation with all the electrons."}, "notes": ["Sites are numbered by element in the order of the structure's list, and are given only where an element's atoms differ by 0.05 e or more.", "A Bader charge is not an oxidation state: in a salt it's usually smaller, and in an alloy it also counts how the atoms share the space.", "Our own script averages the atoms' charges, and gives any maximum of the density on a bond between two like atoms of a non-metal or metalloid to those atoms.", "The values leave out spin–orbit coupling.", "The remaining notes are on the crystal's structure and ground state.", "r²SCAN+rVV10 puts Cu's and Ag's filled d levels too high, so such a compound's gap is typically 0.6 to 1.1 eV too narrow, and can close.", "With spin–orbit coupling a gap in r²SCAN+rVV10 is usually too narrow, so it needn't be nearer the real one than the gap without."], "structure": {"cell": {"a": 4.192, "c": 15.698}, "sites": [["Ag", "1a", 0, 0, 0], ["Y", "2h", "1/3", "2/3", 0.2522], ["Au", "1f", "2/3", "1/3", 0.5], ["Se", "2g", 0, 0, 0.1561], ["Se", "2i", "2/3", "1/3", 0.3474]], "relaxed_in": "r²SCAN+rVV10", "starting_structure": "a calculated one from the Open Quantum Materials Database"}, "values": {"mean_charges_e": {"Ag": 0.31, "Y": 1.98, "Au": 0.07, "Se": -1.09}, "charges_of_unlike_sites_e": {"Se1": -1.15, "Se2": -1.02}, "mean_basin_volumes_Å3": {"Ag": 33.4, "Y": 15.2, "Au": 35.7, "Se": 34.9}}, "ground_state": {"method": "r²SCAN+rVV10", "program": "our DFT code", "energy_above_hull_meV_per_atom": 136, "magnetic_order": "none"}, "run_times": {"this_property": ["Our DFT code, r²SCAN+rVV10 single point with Bader charges (8 atoms, 243 k-points): 23 s on 4 vCPUs (AMD EPYC)."]}}